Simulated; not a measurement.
{"formula": "Na2CdSnS4", "space_group": "I-4", "property": "relaxed structure and ground state", "method": {"name": "r²SCANh", "program": "dft", "in_general": "The crystal is relaxed with density functional theory in a plane-wave PAW code, using r²SCANh, a hybrid of r²SCAN with a tenth of exact exchange, with spin. DFT starts from a learned potential's guess (PET-MAD or PET-OMat) where that lies near the starting structure, and from the starting structure too where the guess goes far. A few collinear magnetic orders are tried wherever a moment survives, and the relaxation keeps the starting symmetry unless such an order lowers it. All this is at 0 K, for perfectly ordered crystals, without zero-point energy, spin–orbit coupling, a Hubbard U or long-range dispersion forces. Here r²SCAN relaxes each crystal first and searches its magnetic orders. r²SCANh then relaxes it again on a coarser k-mesh, and its energy is corrected to the usual mesh by the change that r²SCAN shows between the two. That leaves an error of about 2 meV per atom in an insulator, and up to 20 in a metal. Where both functionals give a crystal no moments and a gap of over 0.15 eV, and r²SCAN shows that the coarser mesh displaces its structure, that is corrected in the same way."}, "structure": {"cell": {"a": 6.43, "c": 10.296}, "sites": [["Na", "2a", 0, 0, 0], ["Na", "2c", 0, 0.5, 0.25], ["Cd", "2b", 0, 0, 0.5], ["Sn", "2d", 0, 0.5, 0.75], ["S", "8g", 0.2108, 0.2653, 0.6264]], "relaxed_in": "r²SCANh", "starting_structure": "a calculated one from the Materials Project", "before_relaxation": {"space_group": "C2", "cell": {"a": 9.004, "b": 10.498, "c": 6.467, "beta": 133.8}, "sites": [["Na", "2a", 0, 0, 0], ["Na", "2b", 0, 0.2537, 0.5], ["Cd", "2a", 0, 0.4873, 0], ["Sn", "2b", 0, 0.7374, 0.5], ["S", "4c", 0.2115, 0.6117, 0.4719], ["S", "4c", 0.2296, 0.8597, 0.9403]]}}, "values": {"volume_Å3_per_atom": 26.6, "density_g_per_cm3": 3.16, "formation_energy_eV_per_atom": -0.971, "band_gap_eV": 3.08, "least_direct_gap_eV": 3.08, "magnetic_order": "none"}, "notes_on_the_results": {"notes": ["Relaxed Na₂CdSnS₄: space group I-4, 8 atoms in the primitive cell, 26.60 Å³ per atom, 3.16 g/cm³", "The crystal began in space group C2 with 8 atoms in the primitive cell, and ended within 0.03 Å of this higher symmetry.", "Neighbours: Na1 has 4 S at 2.73 Å [NaS₄ tetrahedron, angles 103 to 123°]. Na2 has 4 S at 2.83 Å [NaS₄ tetrahedron, angles 102 to 126°]. Cd has 4 S at 2.54 Å [CdS₄ tetrahedron, angles 105 to 118°]. Sn has 4 S at 2.39 Å [SnS₄ tetrahedron, angles 106 to 116°]. S has 1 Sn at 2.39 Å, 1 Cd at 2.54 Å and 2 Na at 2.73 and 2.83 Å.", "Formation energy: −0.971 eV per atom, from bcc Na (space group Im-3m), hcp Cd (space group P6_3/mmc), grey Sn (space group Fd-3m) and orthorhombic S₈ (space group Fddd).", "Magnetism: no moments.", "r²SCAN had relaxed the crystal to 26.72 Å³ per atom.", "The first relaxation, in r²SCAN, raised the starting structure's symmetry, so r²SCANh began with the higher symmetry.", "Band gap (r²SCANh): 3.08 eV, direct, at Γ. On this structure r²SCAN's gap is 2.49 eV, and direct."]}, "run_times": {"this_calculation": ["r²SCAN single point, 3 runs (8 atoms): from 14 s (3×3×3 k-mesh) to 29 s (180 k-points) on 4 vCPUs (Intel Xeon), summing to 59 s.", "r²SCAN relaxation, 3 runs (8 atoms): from 14 s (48 k-points, 6 steps) to 25 s (180 k-points, 2 steps) on 4 vCPUs (Intel Xeon 6975P-C), summing to 56 s.", "r²SCANh relaxation (8 atoms, 3×3×3 k-mesh, 4 steps): 24 s on 16 vCPUs (Intel Xeon).", "r²SCAN single point with band energies, 2 runs (8 atoms, 48 k-points): 6 s (bands at 5 k-points) and 14 s (bands at 109 k-points) on 4 vCPUs (AMD EPYC).", "r²SCANh single point with band energies (8 atoms, 48 k-points, bands at 2 k-points): 19 s on 16 vCPUs (AMD EPYC).", "Together these used 20 vCPU-minutes."]}}